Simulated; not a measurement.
{"formula": "Cd5TeS4", "space_group": "I-4m2", "property": "Seebeck coefficient against doping and temperature", "of": {"carriers": "electrons"}, "method": {"name": "Boltzmann equation at a constant relaxation time, on HSE06's bands with spin–orbit coupling, as our own script fitted them to its levels and r²SCAN's", "program": "The DFT code and BoltzTraP2 26.3.1", "known_error": "In our tests on 16 doped crystals with gaps under 1 eV in r²SCAN, it missed 66 measured coefficients by 20 μV/K in the median, and nine in ten by under 70. Our checks add no k-points between the lines that a note describes, so a value can occasionally be off by several times what they show, above all where many bands cross near an edge, as in a supercell."}, "notes": ["Each mass is that of one parabolic band with as many electrons and the same conductivity or Seebeck coefficient.", "The values without an axis are for grains of all orientations side by side.", "While one sign of carrier conducts, the coefficient depends on how the relaxation time changes with energy, and not on its length. The second set of values has scattering in proportion to the density of states, which in doped crystals missed measurements by more, nearly always falling short, and sometimes had the wrong sign.", "The highest power factor is sought among the dopings of 10¹⁷ to 10²¹ per cm³ that give the coefficient the carriers' own sign, and leave the Fermi level within 0.5 eV of the gap.", "Doping only moves the Fermi level in the static crystal's bands, which is crude at 10²¹ per cm³. Phonon drag and polarons are left out, and whether the crystal can be so doped or so heated isn't calculated.", "The remaining notes are on the crystal's structure and ground state.", "Without spin–orbit coupling, a narrow gap in r²SCAN+rVV10 of a compound of Sb, Te, Hg or Tl can be too wide as well as too narrow.", "With spin–orbit coupling a gap in r²SCAN+rVV10 is usually too narrow, so it needn't be nearer the real one than the gap without."], "caution": "Some of these results are doubtful; see the notes after them.", "values": {"net_doping_per_cm3": [1e+18, 1e+19, 1e+20, 1e+21], "seebeck_coefficient_microvolt_per_K": {"300 K": [-253, -94, -26, null], "600 K": [-344, -163, -51, null], "900 K": [-401, -212, -75, null]}, "seebeck_coefficient_with_scattering_by_density_of_states_microvolt_per_K": {"300 K": [-206, -59, -8, null], "600 K": [-290, -113, -18, null], "900 K": [-341, -155, -30, null]}, "seebeck_coefficient_by_axis_microvolt_per_K": {"a": {"300 K": [-253, -94, -26, null], "600 K": [-344, -162, -51, null], "900 K": [-400, -212, -76, null]}, "c": {"300 K": [-254, -95, -26, null], "600 K": [-345, -164, -51, null], "900 K": [-402, -213, -75, null]}}, "conductivity_over_relaxation_time_1e18_per_ohm_m_s": {"300 K": [0.18, 1.6, 12, null], "600 K": [0.16, 1.6, 12, null], "900 K": [0.15, 1.5, 12, null]}, "conductivity_over_relaxation_time_by_axis_1e18_per_ohm_m_s": {"a": {"300 K": [0.18, 1.6, 12, null], "600 K": [0.16, 1.5, 12, null], "900 K": [0.15, 1.5, 12, null]}, "c": {"300 K": [0.18, 1.7, 12, null], "600 K": [0.17, 1.6, 12, null], "900 K": [0.16, 1.5, 12, null]}}, "undoped_seebeck_coefficient_microvolt_per_K": {"600 K": -635, "900 K": -413}, "undoped_seebeck_coefficient_with_scattering_by_density_of_states_microvolt_per_K": {"600 K": -1013, "900 K": -673}, "undoped_seebeck_coefficient_by_axis_microvolt_per_K": {"a": {"600 K": -461, "900 K": -285}, "c": {"600 K": -1091, "900 K": -748}}, "undoped_conductivity_over_relaxation_time_1e18_per_ohm_m_s": {"600 K": 3.3e-05, "900 K": 0.0032}, "undoped_conductivity_over_relaxation_time_by_axis_1e18_per_ohm_m_s": {"a": {"600 K": 3.6e-05, "900 K": 0.0035}, "c": {"600 K": 2.7e-05, "900 K": 0.0027}}, "undoped_carriers_of_each_sign_per_cm3": {"600 K": 160000000000000.0, "900 K": 1.7e+16}, "fermi_level_above_the_conduction_band_bottom_eV": {"300 K": [-0.01, 0.1, 0.41, null], "600 K": [-0.07, 0.08, 0.41, null], "900 K": [-0.17, 0.04, 0.39, null]}, "conductivity_mass_in_electron_masses": {"300 K": [0.16, 0.17, 0.23, null], "600 K": [0.17, 0.18, 0.24, null], "900 K": [0.18, 0.19, 0.24, null]}, "seebeck_mass_in_electron_masses": {"300 K": [0.15, 0.16, 0.19, null], "600 K": [0.16, 0.16, 0.19, null], "900 K": [0.16, 0.17, 0.19, null]}, "highest_power_factor_over_relaxation_time_1e10_W_per_m_K2_s": {"300 K": 1.5, "600 K": 4.2, "900 K": 7.6}, "doping_at_that_power_factor_per_cm3": {"300 K": 5e+18, "600 K": 2e+19, "900 K": 3e+19}, "seebeck_coefficient_at_that_power_factor_microvolt_per_K": {"300 K": -132, "600 K": -133, "900 K": -135}, "gap_of_these_bands_eV": 1.21}, "structure": {"cell": {"a": 4.256, "c": 29.538}, "sites": [["Cd", "2a", 0, 0, 0], ["Cd", "4e", 0, 0, 0.1896], ["Cd", "4e", 0, 0, 0.4056], ["Te", "2c", 0, 0.5, 0.25], ["S", "4f", 0, 0.5, 0.0472], ["S", "4f", 0, 0.5, 0.6418]], "relaxed_in": "r²SCAN+rVV10", "starting_structure": "a calculated one from the Materials Project"}, "ground_state": {"method": "r²SCAN+rVV10", "program": "dft", "energy_above_hull_meV_per_atom": 23, "magnetic_order": "none"}, "notes_on_the_results": {"notes": ["The bands are r²SCAN's, corrected by a fit to HSE06's own levels at 36 k-points. Near the edges the fit misses a point that is left out of it by about 1 meV, on average.", "The bands have a gap of 1.21 eV, against a gap of 0.80 eV in r²SCAN with spin–orbit coupling.", "The sums count the calculated bands' states within 1.2 eV of the band edges, with BoltzTraP2's limit on the Fermi function's argument (fd._FD_XMAX) set to 60. For the second set, our script finds the mean squared velocity at each energy in bins of 0.005 meV, on up to eight randomly shifted k-meshes.", "BoltzTraP2 interpolated the bands from 582 k-points that symmetry leaves distinct, and misses further points near the edges by about 1 meV. The crystal's lattice planes lie up to 14.8 Å apart, so each k-point near a band edge was put on a line of 16 across the zone, at right angles to those planes. As a check, the sums were repeated with lines of half as many, and with a Fourier series that is smoother from one line to the next, each time with other random shifts. That changes the given tables of Seebeck coefficients and conductivities by 4% or less, with a coefficient's size taken as at least 86 μV/K and at most 500.", "The undoped values hang on the gap, and the coefficient above all on the assumption that electrons and holes have the same relaxation time. At 600 and 900 K they hold only for a perfect crystal, since a real one's defects can outnumber so few carriers. At 300 K so few carriers cross the gap that they aren't given.", "A null Seebeck coefficient at one doping is where the Fermi level would lie over 0.5 eV beyond the gap, which wasn't calculated.", "The remaining notes are on the crystal's structure and ground state.", "Learned potentials relaxed some other structures of this formula and put them higher, and DFT didn't calculate them, so one may still be lower."]}, "run_times": {"this_property": ["r²SCAN single point, 2 runs (10 atoms): 16 s (49 k-points) and 19 s (144 k-points) on 4 vCPUs.", "r²SCAN single point with band energies, 2 runs (10 atoms, 100 k-points): 25 s (bands at 16 k-points) and 37 s (bands at 75 k-points) on 4 vCPUs (AMD EPYC).", "r²SCAN+SOC single point with band energies, 10 runs (10 atoms, 81 k-points): from 18 s (bands at 12 k-points) to 2.0 min (bands at 86 k-points) on 16 vCPUs, summing to 9.8 min.", "Gaussian-process model of a hybrid's correction to the bands, 3 runs: 2 s each on 4 vCPUs (Intel Xeon), summing to 6 s.", "HSE06+SOC single point with band energies, 3 runs (10 atoms, 25 k-points, light settings): from 1.9 min (bands at 9 k-points) to 2.4 min (bands at 12 k-points) on 32 vCPUs (AMD EPYC), summing to 6.4 min.", "BoltzTraP2, band interpolation and Boltzmann transport, 3 runs (10 atoms, 10 bands): from 19 s to 23 s (both of those: 582 irreducible k-points) on 4 vCPUs (AMD EPYC), summing to 62 s.", "Together these used 6.2 vCPU-hours."]}}